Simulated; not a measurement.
{"formula": "ZrTi3Zn", "space_group": "P-1", "property": "electric field gradients and quadrupole couplings", "method": {"name": "r²SCAN", "program": "dft", "known_error": "In our tests on 74 crystals, none a known magnet or with a U, 83 quadrupole couplings lay typically 10% from the measured ones, but small ones can be far off, and in four salts with nearly degenerate d orbitals Fe's Mössbauer splittings were mostly 1.6 to 3 times too large."}, "notes": ["The gradients are for atoms at rest. Vzz is the tensor's principal value of largest size. A coupling is the size of eQVzz/h, for the isotope's tabulated quadrupole moment Q (Stone, IAEA, INDC(NDS)-0833, 2021). A site's number counts its element's sites in the structure's order.", "The gradients are those of the magnetic state, whose order, uneven filling of the orbitals or slight distortion can give a site a gradient or an asymmetry that the structure's symmetry forbids. Where it makes a site's atoms differ, the largest is given. An NQR line leaves out the hyperfine field of that order, which would split it."], "caution": "Some of these results are doubtful; see the notes after them.", "structure": {"cell": {"a": 5.265, "b": 5.298, "c": 6.926, "alpha": 74.07, "beta": 73.59, "gamma": 86.78}, "sites": [["Zr", "2i", 0.4325, 0.1779, 0.1478], ["Ti", "2i", 0.1846, 0.8454, 0.596], ["Ti", "2i", 0.1855, 0.6107, 0.3007], ["Ti", "2i", 0.3376, 0.309, 0.6547], ["Zn", "1a", 0, 0, 0], ["Zn", "1c", 0, 0.5, 0]], "relaxed_in": "r²SCAN", "starting_structure": "a calculated one from the Alexandria database"}, "values": {"sites": {"Zr": {"Vzz_1e21_V_per_m2": -3.95, "asymmetry": 0.22, "isotope": "91Zr", "quadrupole_coupling_size_MHz": 16.8, "highest_NQR_line_MHz": 5.0}, "Ti1": {"Vzz_1e21_V_per_m2": 3.1, "asymmetry": 0.6, "isotope": "49Ti", "quadrupole_coupling_size_MHz": 18.5, "highest_NQR_line_MHz": 3.81}, "Ti2": {"Vzz_1e21_V_per_m2": 5.52, "asymmetry": 0.26, "isotope": "49Ti", "quadrupole_coupling_size_MHz": 33.0, "highest_NQR_line_MHz": 7.02}, "Ti3": {"Vzz_1e21_V_per_m2": -3.87, "asymmetry": 0.97, "isotope": "49Ti", "quadrupole_coupling_size_MHz": 23.1, "highest_NQR_line_MHz": 4.45}, "Zn1": {"Vzz_1e21_V_per_m2": 3.27, "asymmetry": 0.39, "Vzz_axis": "at 15° to its shortest bond (to Zn)", "isotope": "67Zn", "quadrupole_coupling_size_MHz": 9.65, "highest_NQR_line_MHz": 2.81}, "Zn2": {"Vzz_1e21_V_per_m2": -5.89, "asymmetry": 0.17, "Vzz_axis": "at 85° to its shortest bond (to Zn)", "isotope": "67Zn", "quadrupole_coupling_size_MHz": 17.4, "highest_NQR_line_MHz": 5.18}}}, "ground_state": {"method": "r²SCAN", "program": "dft", "energy_above_hull_meV_per_atom": 74, "magnetic_order": "antiferromagnetic", "kind_of_order_is_decided_in_this_method": false}, "notes_on_the_results": {"notes": ["At Zr, Ti1, Ti2 and Ti3, a coarser mesh of k-points may change the gradient by up to a quarter, or by 0.04 × 10²¹ V/m² where it is small.", "Where the asymmetry is near 1, Vzz's sign and axis say little.", "The remaining notes are on the crystal's structure and ground state.", "The magnetic order is undecided, since the lowest states are too close to rank with confidence. DFT often gives a metal weak moments that the real one lacks, so this one's may not be real."]}, "run_times": {"this_property": ["r²SCAN single point with electric field gradients, 2 runs (10 atoms, spin-polarised): 7.8 min (1,152 k-points) and 15 min (2,496 k-points) on 16 vCPUs (AMD EPYC)."]}}